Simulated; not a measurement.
{"formula": "Y2NiPt3Al4", "space_group": "P-4m2", "property": "magnetic ground state among collinear orders", "method": {"name": "r²SCAN", "program": "dft", "known_error": "On metals of V to Ni other than oxides and halides in our tests, it told rightly whether a magnet has a net moment or is an antiferromagnet in 82 of 96, made strong magnets' net moments 14% too large on average, and gave moments to 13 of 22 that have no magnetic order. Its competing phases and elements may have used any of our builds. Put on one zero, their energies agreed within 0.13 meV per atom in nine of ten, but about one magnetic run in fifty ended in another state."}, "notes": ["The moments are spins alone, and a site's is that within a sphere whose radius is about 0.4 of its atom's shortest bond.", "A label such as Pt1 counts that element's sites, in the structure's order.", "The values with spin–orbit coupling rest on a further run, with no atom moved and the spins started along c. All the others leave it out.", "Plain r²SCAN's moments in the antiferromagnetic metals that we tested were about right where the measured ones are large, but 1 to 2 μB too high where those are about 2 μB or less. Plain r²SCAN also gives moments, small or large, to many metals that have no magnetic order."], "caution": "Some of these results are doubtful; see the notes after them.", "structure": {"cell": {"a": 4.123, "c": 10.492}, "sites": [["Y", "2g", 0, 0.5, 0.2454], ["Ni", "1a", 0, 0, 0], ["Pt", "1b", 0.5, 0.5, 0], ["Pt", "2g", 0, 0.5, 0.6395], ["Al", "1c", 0.5, 0.5, 0.5], ["Al", "1d", 0, 0, 0.5], ["Al", "2g", 0, 0.5, 0.8754]], "relaxed_in": "r²SCAN", "starting_structure": "a calculated one from the Alexandria database"}, "values": {"magnetic_order": "antiferromagnetic", "kind_of_order_is_decided_in_this_method": false, "net_moment_μB_per_formula_unit": 0.0, "site_moments_μB": {"Ni": [0.37, -0.37], "Pt1": [0.07, -0.07]}, "with_spin_orbit": {"sizes_of_spin_moments_μB": {"Ni": 0.4}}, "without_it_on_the_same_k_points": {"sizes_of_spin_moments_μB": {"Ni": 0.4}}, "list_of_orders": [{"order": "parallel spins", "energy_meV_per_magnetic_atom": 0}, {"order": "spins opposed in all of the Ni–Ni pairs at 4.12 Å and none at 10.49 Å", "energy_meV_per_magnetic_atom": 0.2}, {"order": "the ground state's order (spins opposed in none of the Ni–Ni pairs at 4.12 Å and all at 10.49 Å)", "energy_meV_per_magnetic_atom": 1.3}, {"order": "spins opposed in all of the Ni–Ni pairs at 4.12 Å and all at 10.49 Å", "energy_meV_per_magnetic_atom": 5.9}]}, "ground_state": {"method": "r²SCAN", "program": "dft", "energy_above_hull_meV_per_atom": 47}, "notes_on_the_results": {"notes": ["By their coarse meshes of k-points, the list's energies can be several meV off.", "In a separate calculation of its elastic constants at 0 K, a strain lowered the structure's energy, so it came out mechanically unstable. These values are for it undistorted.", "The magnetic order is undecided, since the lowest states are too close to rank with confidence. One of them has a net moment of 0.4 μB per formula unit, and the values are for another. Spins are parallel out to 9.22 Å, and opposed in all of the Ni–Ni pairs at 10.49 Å and in all at 11.27 Å. The spins form alternating (001) layers, 10.5 Å apart. DFT often gives a metal weak moments that the real one lacks, so this one's may not be real.", "This is the lowest state found from eight collinear starts. The list's distances and energies, per Ni, are from rougher runs with fewer k-points, on the structure relaxed from parallel spins. With the full k-points, and relaxed only where that promised a gain, this state lies 0.4 meV per Ni below parallel spins. Relaxing this order promised next to no gain, so its structure is the one to which the parallel start relaxed. The list leaves out the state without moments, which lies at +23."]}}